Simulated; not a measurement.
{"material": "amorphous Er₂Zr₂O₇ on GaN", "family": "amorphous insulators on GaN and silicon carbide", "design": {"channel": "GaN", "host": "Er", "guest": "Zr", "share": 0.5, "nitrogen": 0}, "what": "one periodic stack of partly crystallised Er₂Zr₂O₇ and GaN(0001), with two interfaces", "formula": "Er18Ga120Zr18H18N120O72", "method": "Quenched from the melt with the learned potential PET-MAD, and partly relaxed in r²SCAN (our DFT code) with the channel's inner planes held. The barriers use this stack's line-up, HSE06 edges for the channel, and dielectric-dependent PBE0 edges for the vibrating glass. The channel is two mirrored halves, whose backs are capped with hydrogen and face each other across a gap.", "check_against_measurements": {"summary": "Barriers for holes were compared with 18 photoemission values from three groups, mostly of simple oxides on GaN. A change of insulator within one group's values was 0.63 eV off, against 1.03 eV for predicting no change, but among the metal oxides alone it was hardly better than predicting no change. Barriers for electrons failed the same check (1.6 eV off, no better than no change), and oxynitrides, the interface's own dipole and the other properties are unchecked.", "properties": {"barrier for holes": {"bar": "missed, with an error in a change of 0.63 eV, where 0.5 was allowed and predicting no change gives 1.03", "least_change_taken_as_resolved": "0.65 eV"}}, "failed": {"barrier for electrons": "an error in a change of 1.63 eV, against a bar of 0.50 and 1.60 for predicting no change"}}, "known_limit": "Against 12 measured cases on GaN and SiC, ten of this method's conduction edges were within about 0.8 eV, as often high as low. MgO's was about 3 eV too low, and that of an oxide of Al and Ti 1.5 eV too high. So a change in the barrier for electrons between insulators was no better than predicting none. Where our DFT code holds a lanthanide's 4f shell in the core, it uses pslibrary's PAW files with an added f projector. That projector was set by agreement with VASP, so a repeat in VASP isn't wholly independent.", "caveats": ["The learned potential treated Er as Y. DFT has Er with its 4f shell in the core, so the edges leave out any 4f levels.", "By our own rule, a cell is partly crystallised if its cations' strongest Bragg peak is over half a perfect crystal's. Glassy ones have 0.15 to 0.4 of it, and some lie between.", "The hybrid's gaps of these glasses can miss those of real films by about 2 eV either way. Silica's is 9.9 eV against a measured 8.9 (Afanas'ev and Stesmans, 2000), and MgO's barriers on GaN are 2.3 eV for holes and 0.1 for electrons, against a measured 1.2 and 2.8 (Supardan and colleagues, 2019)."], "caution": "Some of these results are doubtful; see the notes after them.", "against_photoemission": "This very pair wasn't compared. In the check's ZrO₂ on GaN, the insulator's conduction edge over the channel's valence edge is 0.32 eV below one group's measured value, and the barrier for holes is 0.75 eV above one group's measured value. This design may miss by another amount.", "quench_ps": 13.8, "partly_crystallised": true, "strongest_bragg_peak_of_the_cations": 0.735, "barriers_ev": {"electrons": 1.018, "holes": 1.668}, "r2scan_gap_at_one_k_point_ev": 2.399, "largest_force_left_ev_angstrom": 0.108, "structure_from_learned_potential": {"lattice_angstrom": [[9.567, 5.524, 0.0], [-9.567, 5.524, 0.0], [0.0, 0.0, 45.021]], "sites_fractional": [["Ga", 0.001, 0.5007, 0.6223], ["Ga", 0.1649, 0.8309, 0.6246], ["Ga", 0.0018, 0.0075, 0.6247], ["Ga", 0.1707, 0.336, 0.6223], ["Ga", 0.3404, 0.6693, 0.6223], ["Ga", 0.3309, 0.1647, 0.6243], ["Ga", 0.5011, 0.5016, 0.6253], ["Ga", 0.6702, 0.8489, 0.624], ["Ga", 0.4947, 0.9978, 0.6215], ["Ga", 0.6628, 0.3311, 0.624], ["Ga", 0.8318, 0.6685, 0.6253], ["Ga", 0.8353, 0.1702, 0.6212], ["N", 0.1697, 0.6681, 0.6093], ["N", 0.3287, 0.9986, 0.6089], ["N", 0.1686, 0.1675, 0.609], ["N", 0.3371, 0.5013, 0.6088], ["N", 0.5015, 0.8366, 0.6077], ["N", 0.4973, 0.3334, 0.6099], ["N", 0.6666, 0.6738, 0.6112], ["N", 0.8375, 0.0051, 0.6082], ["N", 0.6649, 0.1662, 0.609], ["N", 0.8313, 0.5007, 0.6098], ["N", 1.0, 0.8363, 0.6109], ["N", 0.0026, 0.3359, 0.6082], ["Ga", 0.1673, 0.6673, 0.5658], ["Ga", 0.3321, 0.9997, 0.5657], ["Ga", 0.1668, 0.1662, 0.5658], ["Ga", 0.3344, 0.5, 0.5656], ["Ga", 0.5006, 0.8337, 0.565], ["Ga", 0.4993, 0.3334, 0.5662], ["Ga", 0.6666, 0.6676, 0.5668], ["Ga", 0.834, 0.0, 0.5653], ["Ga", 0.6664, 0.1669, 0.5655], ["Ga", 0.8328, 0.5003, 0.5661], ["Ga", 1.0, 0.8338, 0.5667], ["Ga", 0.0007, 0.3339, 0.5652], ["N", 0.0, 0.5, 0.5513], ["N", 0.1667, 0.8333, 0.5513], ["N", 0.0, 0.0, 0.5513], ["N", 0.1667, 0.3333, 0.5513], ["N", 0.3333, 0.6667, 0.5513], ["N", 0.3333, 0.1667, 0.5513], ["N", 0.5, 0.5, 0.5513], ["N", 0.6667, 0.8333, 0.5513], ["N", 0.5, 0.0, 0.5513], ["N", 0.6667, 0.3333, 0.5513], ["N", 0.8333, 0.6667, 0.5513], ["N", 0.8333, 0.1667, 0.5513], ["Ga", 0.0, 0.5, 0.5078], ["Ga", 0.1667, 0.8333, 0.5078], ["Ga", 0.0, 0.0, 0.5078], ["Ga", 0.1667, 0.3333, 0.5078], ["Ga", 0.3333, 0.6667, 0.5078], ["Ga", 0.3333, 0.1667, 0.5078], ["Ga", 0.5, 0.5, 0.5078], ["Ga", 0.6667, 0.8333, 0.5078], ["Ga", 0.5, 0.0, 0.5078], ["Ga", 0.6667, 0.3333, 0.5078], ["Ga", 0.8333, 0.6667, 0.5078], ["Ga", 0.8333, 0.1667, 0.5078], ["N", 0.1667, 0.6667, 0.4936], ["N", 0.3333, 1.0, 0.4936], ["N", 0.1667, 0.1667, 0.4936], ["N", 0.3333, 0.5, 0.4936], ["N", 0.5, 0.8333, 0.4936], ["N", 0.5, 0.3333, 0.4936], ["N", 0.6667, 0.6667, 0.4936], ["N", 0.8333, 1.0, 0.4936], ["N", 0.6667, 0.1667, 0.4936], ["N", 0.8333, 0.5, 0.4936], ["N", 0.0, 0.8333, 0.4936], ["N", 1.0, 0.3333, 0.4936], ["Ga", 0.1667, 0.6667, 0.4502], ["Ga", 0.3333, 1.0, 0.4502], ["Ga", 0.1667, 0.1667, 0.4502], ["Ga", 0.3333, 0.5, 0.4502], ["Ga", 0.5, 0.8333, 0.4502], ["Ga", 0.5, 0.3333, 0.4502], ["Ga", 0.6667, 0.6667, 0.4502], ["Ga", 0.8333, 1.0, 0.4502], ["Ga", 0.6667, 0.1667, 0.4502], ["Ga", 0.8333, 0.5, 0.4502], ["Ga", 0.0, 0.8333, 0.4502], ["Ga", 1.0, 0.3333, 0.4502], ["N", 0.0, 0.5, 0.4359], ["N", 0.1667, 0.8333, 0.4359], ["N", 0.0, 0.0, 0.4359], ["N", 0.1667, 0.3333, 0.4359], ["N", 0.3333, 0.6667, 0.4359], ["N", 0.3333, 0.1667, 0.4359], ["N", 0.5, 0.5, 0.4359], ["N", 0.6667, 0.8333, 0.4359], ["N", 0.5, 0.0, 0.4359], ["N", 0.6667, 0.3333, 0.4359], ["N", 0.8333, 0.6667, 0.4359], ["N", 0.8333, 0.1667, 0.4359], ["Ga", 0.0, 0.5, 0.3925], ["Ga", 0.1667, 0.8333, 0.3925], ["Ga", 0.0, 0.0, 0.3925], ["Ga", 0.1667, 0.3333, 0.3925], ["Ga", 0.3333, 0.6667, 0.3925], ["Ga", 0.3333, 0.1667, 0.3925], ["Ga", 0.5, 0.5, 0.3925], ["Ga", 0.6667, 0.8333, 0.3925], ["Ga", 0.5, 0.0, 0.3925], ["Ga", 0.6667, 0.3333, 0.3925], ["Ga", 0.8333, 0.6667, 0.3925], ["Ga", 0.8333, 0.1667, 0.3925], ["N", 0.1667, 0.6667, 0.3782], ["N", 0.3333, 1.0, 0.3782], ["N", 0.1667, 0.1667, 0.3782], ["N", 0.3333, 0.5, 0.3782], ["N", 0.5, 0.8333, 0.3782], ["N", 0.5, 0.3333, 0.3782], ["N", 0.6667, 0.6667, 0.3782], ["N", 0.8333, 1.0, 0.3782], ["N", 0.6667, 0.1667, 0.3782], ["N", 0.8333, 0.5, 0.3782], ["N", 0.0, 0.8333, 0.3782], ["N", 1.0, 0.3333, 0.3782], ["H", 0.3333, 1.0, 0.3556], ["H", 0.1667, 0.1667, 0.3556], ["H", 0.3333, 0.5, 0.3556], ["H", 0.5, 0.8333, 0.3556], ["H", 0.6667, 0.6667, 0.3556], ["H", 0.6667, 0.1667, 0.3556], ["H", 0.8333, 0.5, 0.3556], ["H", 0.0, 0.8333, 0.3556], ["H", 1.0, 0.3333, 0.3556], ["Ga", 0.0003, 0.4996, 0.9994], ["Ga", 0.169, 0.8309, 0.9985], ["Ga", 0.0023, 0.0037, 0.9998], ["Ga", 0.1764, 0.3365, 0.0005], ["Ga", 0.3365, 0.6665, 0.9994], ["Ga", 0.3349, 0.1655, 0.0013], ["Ga", 0.5043, 0.5018, 0.9994], ["Ga", 0.6661, 0.8333, 0.0007], ["Ga", 0.5006, 0.9987, 0.0011], ["Ga", 0.6655, 0.3279, 0.9994], ["Ga", 0.8352, 0.6701, 0.9993], ["Ga", 0.8393, 0.1707, 0.0022], ["N", 0.1685, 0.6651, 0.0137], ["N", 0.333, 0.9982, 0.0145], ["N", 0.1686, 0.1667, 0.0147], ["N", 0.3394, 0.5026, 0.0145], ["N", 0.5001, 0.8322, 0.0146], ["N", 0.5021, 0.3343, 0.0139], ["N", 0.6688, 0.667, 0.0142], ["N", 0.8338, 0.9996, 0.0146], ["N", 0.6684, 0.1656, 0.0151], ["N", 0.8324, 0.5004, 0.0132], ["N", 0.0033, 0.8352, 0.013], ["N", 0.0091, 0.3384, 0.0145], ["Ga", 0.167, 0.6665, 0.0571], ["Ga", 0.333, 0.9993, 0.0576], ["Ga", 0.1666, 0.1665, 0.0578], ["Ga", 0.3344, 0.5006, 0.0576], ["Ga", 0.4997, 0.8329, 0.0577], ["Ga", 0.5007, 0.334, 0.0574], ["Ga", 0.6669, 0.6664, 0.0575], ["Ga", 0.8334, 0.9997, 0.0578], ["Ga", 0.6666, 0.1666, 0.0579], ["Ga", 0.8332, 0.5001, 0.057], ["Ga", 0.0008, 0.8336, 0.0569], ["Ga", 0.0019, 0.3349, 0.0577], ["N", 0.0, 0.5, 0.0719], ["N", 0.1667, 0.8333, 0.0719], ["N", 0.0, 0.0, 0.0719], ["N", 0.1667, 0.3333, 0.0719], ["N", 0.3333, 0.6667, 0.0719], ["N", 0.3333, 0.1667, 0.0719], ["N", 0.5, 0.5, 0.0719], ["N", 0.6667, 0.8333, 0.0719], ["N", 0.5, 0.0, 0.0719], ["N", 0.6667, 0.3333, 0.0719], ["N", 0.8333, 0.6667, 0.0719], ["N", 0.8333, 0.1667, 0.0719], ["Ga", 0.0, 0.5, 0.1154], ["Ga", 0.1667, 0.8333, 0.1154], ["Ga", 0.0, 0.0, 0.1154], ["Ga", 0.1667, 0.3333, 0.1154], ["Ga", 0.3333, 0.6667, 0.1154], ["Ga", 0.3333, 0.1667, 0.1154], ["Ga", 0.5, 0.5, 0.1154], ["Ga", 0.6667, 0.8333, 0.1154], ["Ga", 0.5, 0.0, 0.1154], ["Ga", 0.6667, 0.3333, 0.1154], ["Ga", 0.8333, 0.6667, 0.1154], ["Ga", 0.8333, 0.1667, 0.1154], ["N", 0.1667, 0.6667, 0.1296], ["N", 0.3333, 1.0, 0.1296], ["N", 0.1667, 0.1667, 0.1296], ["N", 0.3333, 0.5, 0.1296], ["N", 0.5, 0.8333, 0.1296], ["N", 0.5, 0.3333, 0.1296], ["N", 0.6667, 0.6667, 0.1296], ["N", 0.8333, 1.0, 0.1296], ["N", 0.6667, 0.1667, 0.1296], ["N", 0.8333, 0.5, 0.1296], ["N", 0.0, 0.8333, 0.1296], ["N", 1.0, 0.3333, 0.1296], ["Ga", 0.1667, 0.6667, 0.1731], ["Ga", 0.3333, 1.0, 0.1731], ["Ga", 0.1667, 0.1667, 0.1731], ["Ga", 0.3333, 0.5, 0.1731], ["Ga", 0.5, 0.8333, 0.1731], ["Ga", 0.5, 0.3333, 0.1731], ["Ga", 0.6667, 0.6667, 0.1731], ["Ga", 0.8333, 1.0, 0.1731], ["Ga", 0.6667, 0.1667, 0.1731], ["Ga", 0.8333, 0.5, 0.1731], ["Ga", 0.0, 0.8333, 0.1731], ["Ga", 1.0, 0.3333, 0.1731], ["N", 0.0, 0.5, 0.1873], ["N", 0.1667, 0.8333, 0.1873], ["N", 0.0, 0.0, 0.1873], ["N", 0.1667, 0.3333, 0.1873], ["N", 0.3333, 0.6667, 0.1873], ["N", 0.3333, 0.1667, 0.1873], ["N", 0.5, 0.5, 0.1873], ["N", 0.6667, 0.8333, 0.1873], ["N", 0.5, 0.0, 0.1873], ["N", 0.6667, 0.3333, 0.1873], ["N", 0.8333, 0.6667, 0.1873], ["N", 0.8333, 0.1667, 0.1873], ["Ga", 0.0, 0.5, 0.2308], ["Ga", 0.1667, 0.8333, 0.2308], ["Ga", 0.0, 0.0, 0.2308], ["Ga", 0.1667, 0.3333, 0.2308], ["Ga", 0.3333, 0.6667, 0.2308], ["Ga", 0.3333, 0.1667, 0.2308], ["Ga", 0.5, 0.5, 0.2308], ["Ga", 0.6667, 0.8333, 0.2308], ["Ga", 0.5, 0.0, 0.2308], ["Ga", 0.6667, 0.3333, 0.2308], ["Ga", 0.8333, 0.6667, 0.2308], ["Ga", 0.8333, 0.1667, 0.2308], ["N", 0.1667, 0.6667, 0.245], ["N", 0.3333, 1.0, 0.245], ["N", 0.1667, 0.1667, 0.245], ["N", 0.3333, 0.5, 0.245], ["N", 0.5, 0.8333, 0.245], ["N", 0.5, 0.3333, 0.245], ["N", 0.6667, 0.6667, 0.245], ["N", 0.8333, 1.0, 0.245], ["N", 0.6667, 0.1667, 0.245], ["N", 0.8333, 0.5, 0.245], ["N", 0.0, 0.8333, 0.245], ["N", 1.0, 0.3333, 0.245], ["H", 0.3333, 1.0, 0.2676], ["H", 0.1667, 0.1667, 0.2676], ["H", 0.3333, 0.5, 0.2676], ["H", 0.5, 0.8333, 0.2676], ["H", 0.6667, 0.6667, 0.2676], ["H", 0.6667, 0.1667, 0.2676], ["H", 0.8333, 0.5, 0.2676], ["H", 0.0, 0.8333, 0.2676], ["H", 1.0, 0.3333, 0.2676], ["O", 0.6097, 0.9421, 0.7246], ["O", 0.5025, 0.5032, 0.9572], ["O", 0.334, 0.8545, 0.7841], ["Zr", 0.0091, 0.2164, 0.6873], ["O", 0.3675, 0.6918, 0.8997], ["O", 0.8126, 0.8644, 0.8348], ["O", 0.9567, 0.6622, 0.7225], ["O", 0.1863, 0.8242, 0.9579], ["O", 0.9957, 0.03, 0.6657], ["O", 0.1485, 0.3116, 0.7751], ["Zr", 0.7842, 0.9623, 0.8702], ["Er", 0.4787, 0.3245, 0.6943], ["O", 0.1104, 0.4169, 0.7143], ["O", 0.191, 0.9972, 0.7893], ["Zr", 0.8249, 0.525, 0.8145], ["O", 0.0877, 0.4183, 0.9022], ["Er", 0.7659, 0.6153, 0.7504], ["Er", 0.1503, 0.1248, 0.7552], ["O", 0.4766, 0.991, 0.6629], ["O", 0.2784, 0.6068, 0.7735], ["O", 0.1713, 0.8217, 0.6666], ["O", 0.5126, 0.5029, 0.6669], ["Er", 0.9781, 0.2399, 0.8074], ["O", 0.7288, 0.3651, 0.8439], ["Zr", 0.6503, 0.0768, 0.6885], ["Zr", 0.4023, 0.8455, 0.8683], ["O", 0.4275, 0.4862, 0.9024], ["O", 0.3598, 0.6481, 0.8374], ["O", 0.8297, 0.0451, 0.9124], ["Zr", 0.5026, 0.6652, 0.93], ["O", 0.9912, 0.5118, 0.9584], ["O", 0.9326, 0.8287, 0.7669], ["Er", 0.7938, 0.9674, 0.7541], ["O", 0.2375, 0.8412, 0.8982], ["O", 0.5943, 0.8156, 0.7792], ["Zr", 0.2544, 0.4471, 0.7432], ["O", 0.4097, 0.2031, 0.8383], ["O", 0.8308, 0.6841, 0.957], ["Zr", 0.6956, 0.2543, 0.7522], ["O", 0.837, 0.6677, 0.6664], ["Er", 0.8141, 0.4955, 0.9348], ["O", 0.496, 0.0303, 0.8409], ["Zr", 0.2421, 0.1714, 0.863], ["O", 0.4112, 0.2032, 0.8976], ["Zr", 0.558, 0.1995, 0.8688], ["O", 0.5161, 0.1603, 0.7768], ["Er", 0.9509, 0.8533, 0.6952], ["O", 0.1672, 0.9763, 0.7212], ["O", 0.9767, 0.0863, 0.724], ["Zr", 0.8414, 0.8552, 0.9348], ["O", 0.3283, 0.1435, 0.6661], ["O", 0.7987, 0.1674, 0.7739], ["Er", 0.6832, 0.1292, 0.9344], ["O", 0.2267, 0.7962, 0.8427], ["O", 0.5166, 0.025, 0.8971], ["Zr", 0.9806, 0.8821, 0.8102], ["O", 0.659, 0.8151, 0.9595], ["O", 0.8667, 0.1611, 0.8538], ["O", 0.0085, 0.5011, 0.6633], ["O", 0.035, 0.6712, 0.7938], ["Er", 0.1718, 0.6457, 0.9298], ["Er", 0.3431, 0.0038, 0.9327], ["Er", 0.1266, 0.8042, 0.7536], ["O", 0.1122, 0.9784, 0.8492], ["O", 0.3421, 0.1682, 0.96], ["O", 0.3681, 0.6721, 0.6627], ["O", 0.7918, 0.2526, 0.7135], ["O", 0.6778, 0.7705, 0.9037], ["O", 0.701, 0.6007, 0.8011], ["O", 0.1899, 0.2213, 0.9037], ["Er", 0.9142, 0.3775, 0.8716], ["O", 0.2112, 0.3323, 0.9596], ["Er", 0.1958, 0.6291, 0.6886], ["O", 0.6674, 0.3129, 0.9587], ["Er", 0.0242, 0.2193, 0.9322], ["O", 0.6694, 0.8956, 0.6642], ["O", 0.8382, 0.1767, 0.663], ["Er", 0.5933, 0.7221, 0.8202], ["O", 0.501, 0.9999, 0.9603], ["Zr", 0.4359, 0.7987, 0.7515], ["O", 0.9243, 0.7009, 0.8407], ["O", 0.169, 0.325, 0.6629], ["Er", 0.8323, 0.4761, 0.6892], ["Er", 0.2684, 0.4807, 0.8729], ["O", 0.5922, 0.8639, 0.856], ["O", 0.8615, 0.1984, 0.9623], ["Zr", 0.1969, 0.6489, 0.8107], ["Zr", 0.0534, 0.7856, 0.8755], ["O", 0.7295, 0.2984, 0.9007], ["O", 0.6512, 0.3184, 0.6648], ["O", 0.1929, 0.2973, 0.8434], ["O", 0.662, 0.4212, 0.7247], ["O", 0.2924, 0.8114, 0.722], ["O", 0.7462, 0.7683, 0.721], ["O", 0.3197, 0.3137, 0.7302], ["O", 0.9884, 0.0168, 0.9589], ["O", 0.038, 0.465, 0.8293], ["Zr", 0.32, 0.9868, 0.6916], ["Zr", 0.3589, 0.3225, 0.9328], ["O", 0.8001, 0.4359, 0.7746], ["O", 0.3461, 0.6579, 0.9582], ["O", 0.4102, 0.6373, 0.7246], ["O", 0.9727, 0.5937, 0.8966], ["Zr", 0.3852, 0.0443, 0.8058], ["Er", 0.5651, 0.7035, 0.688], ["O", 0.9681, 0.0481, 0.7926], ["O", 0.5056, 0.1241, 0.7131], ["O", 0.9627, 0.8663, 0.9001]]}, "structure_after_r2scan": {"lattice_angstrom": [[9.567, 5.524, 0.0], [-9.567, 5.524, 0.0], [0.0, 0.0, 45.021]], "sites_fractional": [["Ga", 0.9985, 0.4997, 0.6233], ["Ga", 0.164, 0.8292, 0.6245], ["Ga", 0.9996, 0.0053, 0.6249], ["Ga", 0.1682, 0.3344, 0.622], ["Ga", 0.3378, 0.6676, 0.6223], ["Ga", 0.3279, 0.1621, 0.6244], ["Ga", 0.4991, 0.5004, 0.6252], ["Ga", 0.6678, 0.8463, 0.6242], ["Ga", 0.4921, 0.9961, 0.6219], ["Ga", 0.6609, 0.3308, 0.624], ["Ga", 0.8306, 0.6686, 0.6254], ["Ga", 0.8327, 0.1684, 0.6215], ["N", 0.1672, 0.6657, 0.6094], ["N", 0.327, 0.9974, 0.6089], ["N", 0.1663, 0.166, 0.609], ["N", 0.3352, 0.4998, 0.6087], ["N", 0.4994, 0.8356, 0.6079], ["N", 0.4948, 0.3316, 0.6101], ["N", 0.6649, 0.6722, 0.6111], ["N", 0.8353, 0.0037, 0.6084], ["N", 0.6627, 0.165, 0.6094], ["N", 0.8298, 0.5002, 0.6101], ["N", 0.9992, 0.8354, 0.611], ["N", 0.9996, 0.3348, 0.6086], ["Ga", 0.1669, 0.6668, 0.5659], ["Ga", 0.332, 0.9997, 0.5657], ["Ga", 0.1666, 0.166, 0.5658], ["Ga", 0.3341, 0.4999, 0.5656], ["Ga", 0.5003, 0.8337, 0.5652], ["Ga", 0.4989, 0.3332, 0.5663], ["Ga", 0.6664, 0.6676, 0.5668], ["Ga", 0.8338, 1.0, 0.5655], ["Ga", 0.666, 0.1666, 0.5657], ["Ga", 0.8328, 0.5003, 0.5663], ["Ga", 0.9999, 0.8338, 0.5667], ["Ga", 0.0002, 0.3339, 0.5654], ["N", 0.0, 0.5, 0.5513], ["N", 0.1667, 0.8333, 0.5513], ["N", 0.0, 0.0, 0.5513], ["N", 0.1667, 0.3333, 0.5513], ["N", 0.3333, 0.6667, 0.5513], ["N", 0.3333, 0.1667, 0.5513], ["N", 0.5, 0.5, 0.5513], ["N", 0.6667, 0.8333, 0.5513], ["N", 0.5, 0.0, 0.5513], ["N", 0.6667, 0.3333, 0.5513], ["N", 0.8333, 0.6667, 0.5513], ["N", 0.8333, 0.1667, 0.5513], ["Ga", 0.0, 0.5, 0.5078], ["Ga", 0.1667, 0.8333, 0.5078], ["Ga", 0.0, 0.0, 0.5078], ["Ga", 0.1667, 0.3333, 0.5078], ["Ga", 0.3333, 0.6667, 0.5078], ["Ga", 0.3333, 0.1667, 0.5078], ["Ga", 0.5, 0.5, 0.5078], ["Ga", 0.6667, 0.8333, 0.5078], ["Ga", 0.5, 0.0, 0.5078], ["Ga", 0.6667, 0.3333, 0.5078], ["Ga", 0.8333, 0.6667, 0.5078], ["Ga", 0.8333, 0.1667, 0.5078], ["N", 0.1667, 0.6667, 0.4936], ["N", 0.3333, 1.0, 0.4936], ["N", 0.1667, 0.1667, 0.4936], ["N", 0.3333, 0.5, 0.4936], ["N", 0.5, 0.8333, 0.4936], ["N", 0.5, 0.3333, 0.4936], ["N", 0.6667, 0.6667, 0.4936], ["N", 0.8333, 1.0, 0.4936], ["N", 0.6667, 0.1667, 0.4936], ["N", 0.8333, 0.5, 0.4936], ["N", 0.0, 0.8333, 0.4936], ["N", 1.0, 0.3333, 0.4936], ["Ga", 0.1667, 0.6667, 0.4502], ["Ga", 0.3333, 1.0, 0.4502], ["Ga", 0.1667, 0.1667, 0.4502], ["Ga", 0.3333, 0.5, 0.4502], ["Ga", 0.5, 0.8333, 0.4502], ["Ga", 0.5, 0.3333, 0.4502], ["Ga", 0.6667, 0.6667, 0.4502], ["Ga", 0.8333, 1.0, 0.4502], ["Ga", 0.6667, 0.1667, 0.4502], ["Ga", 0.8333, 0.5, 0.4502], ["Ga", 0.0, 0.8333, 0.4502], ["Ga", 1.0, 0.3333, 0.4502], ["N", 0.0, 0.5, 0.4359], ["N", 0.1667, 0.8333, 0.4359], ["N", 0.0, 0.0, 0.4359], ["N", 0.1667, 0.3333, 0.4359], ["N", 0.3333, 0.6667, 0.4359], ["N", 0.3333, 0.1667, 0.4359], ["N", 0.5, 0.5, 0.4359], ["N", 0.6667, 0.8333, 0.4359], ["N", 0.5, 0.0, 0.4359], ["N", 0.6667, 0.3333, 0.4359], ["N", 0.8333, 0.6667, 0.4359], ["N", 0.8333, 0.1667, 0.4359], ["Ga", 0.0, 0.5, 0.3925], ["Ga", 0.1667, 0.8333, 0.3925], ["Ga", 0.0, 0.0, 0.3925], ["Ga", 0.1667, 0.3333, 0.3925], ["Ga", 0.3333, 0.6667, 0.3925], ["Ga", 0.3333, 0.1667, 0.3925], ["Ga", 0.5, 0.5, 0.3925], ["Ga", 0.6667, 0.8333, 0.3925], ["Ga", 0.5, 0.0, 0.3925], ["Ga", 0.6667, 0.3333, 0.3925], ["Ga", 0.8333, 0.6667, 0.3925], ["Ga", 0.8333, 0.1667, 0.3925], ["N", 0.1667, 0.6667, 0.3782], ["N", 0.3333, 1.0, 0.3782], ["N", 0.1667, 0.1667, 0.3782], ["N", 0.3333, 0.5, 0.3782], ["N", 0.5, 0.8333, 0.3782], ["N", 0.5, 0.3333, 0.3782], ["N", 0.6667, 0.6667, 0.3782], ["N", 0.8333, 1.0, 0.3782], ["N", 0.6667, 0.1667, 0.3782], ["N", 0.8333, 0.5, 0.3782], ["N", 0.0, 0.8333, 0.3782], ["N", 1.0, 0.3333, 0.3782], ["H", 0.3333, 1.0, 0.3556], ["H", 0.1667, 0.1667, 0.3556], ["H", 0.3333, 0.5, 0.3556], ["H", 0.5, 0.8333, 0.3556], ["H", 0.6667, 0.6667, 0.3556], ["H", 0.6667, 0.1667, 0.3556], ["H", 0.8333, 0.5, 0.3556], ["H", 0.0, 0.8333, 0.3556], ["H", 1.0, 0.3333, 0.3556], ["Ga", 0.9999, 0.4997, 0.9988], ["Ga", 0.1693, 0.8311, 0.998], ["Ga", 0.0004, 0.0024, 0.9991], ["Ga", 0.1743, 0.3352, 0.0003], ["Ga", 0.3347, 0.6655, 0.9991], ["Ga", 0.3341, 0.1645, 0.001], ["Ga", 0.5029, 0.501, 0.9991], ["Ga", 0.6647, 0.8319, 0.0003], ["Ga", 0.5006, 0.9988, 0.0004], ["Ga", 0.6656, 0.3282, 0.9987], ["Ga", 0.8341, 0.6685, 0.9985], ["Ga", 0.8383, 0.1702, 0.0016], ["N", 0.1676, 0.665, 0.0135], ["N", 0.3332, 0.9979, 0.0142], ["N", 0.1672, 0.1652, 0.0143], ["N", 0.3382, 0.5017, 0.0142], ["N", 0.4991, 0.8318, 0.0142], ["N", 0.5016, 0.3337, 0.0135], ["N", 0.6683, 0.6661, 0.0139], ["N", 0.8326, 0.9989, 0.0142], ["N", 0.668, 0.1656, 0.0147], ["N", 0.8324, 0.5001, 0.0129], ["N", 0.0024, 0.8343, 0.0124], ["N", 0.0078, 0.338, 0.0141], ["Ga", 0.1669, 0.6665, 0.057], ["Ga", 0.333, 0.9992, 0.0575], ["Ga", 0.1664, 0.1663, 0.0576], ["Ga", 0.3342, 0.5005, 0.0575], ["Ga", 0.4997, 0.833, 0.0575], ["Ga", 0.5007, 0.3339, 0.0572], ["Ga", 0.667, 0.6663, 0.0573], ["Ga", 0.8332, 0.9996, 0.0576], ["Ga", 0.6665, 0.1666, 0.0577], ["Ga", 0.8331, 0.5001, 0.0568], ["Ga", 0.0006, 0.8335, 0.0566], ["Ga", 0.0017, 0.3348, 0.0575], ["N", 0.0, 0.5, 0.0719], ["N", 0.1667, 0.8333, 0.0719], ["N", 0.0, 0.0, 0.0719], ["N", 0.1667, 0.3333, 0.0719], ["N", 0.3333, 0.6667, 0.0719], ["N", 0.3333, 0.1667, 0.0719], ["N", 0.5, 0.5, 0.0719], ["N", 0.6667, 0.8333, 0.0719], ["N", 0.5, 0.0, 0.0719], ["N", 0.6667, 0.3333, 0.0719], ["N", 0.8333, 0.6667, 0.0719], ["N", 0.8333, 0.1667, 0.0719], ["Ga", 0.0, 0.5, 0.1154], ["Ga", 0.1667, 0.8333, 0.1154], ["Ga", 0.0, 0.0, 0.1154], ["Ga", 0.1667, 0.3333, 0.1154], ["Ga", 0.3333, 0.6667, 0.1154], ["Ga", 0.3333, 0.1667, 0.1154], ["Ga", 0.5, 0.5, 0.1154], ["Ga", 0.6667, 0.8333, 0.1154], ["Ga", 0.5, 0.0, 0.1154], ["Ga", 0.6667, 0.3333, 0.1154], ["Ga", 0.8333, 0.6667, 0.1154], ["Ga", 0.8333, 0.1667, 0.1154], ["N", 0.1667, 0.6667, 0.1296], ["N", 0.3333, 1.0, 0.1296], ["N", 0.1667, 0.1667, 0.1296], ["N", 0.3333, 0.5, 0.1296], ["N", 0.5, 0.8333, 0.1296], ["N", 0.5, 0.3333, 0.1296], ["N", 0.6667, 0.6667, 0.1296], ["N", 0.8333, 1.0, 0.1296], ["N", 0.6667, 0.1667, 0.1296], ["N", 0.8333, 0.5, 0.1296], ["N", 0.0, 0.8333, 0.1296], ["N", 1.0, 0.3333, 0.1296], ["Ga", 0.1667, 0.6667, 0.1731], ["Ga", 0.3333, 1.0, 0.1731], ["Ga", 0.1667, 0.1667, 0.1731], ["Ga", 0.3333, 0.5, 0.1731], ["Ga", 0.5, 0.8333, 0.1731], ["Ga", 0.5, 0.3333, 0.1731], ["Ga", 0.6667, 0.6667, 0.1731], ["Ga", 0.8333, 1.0, 0.1731], ["Ga", 0.6667, 0.1667, 0.1731], ["Ga", 0.8333, 0.5, 0.1731], ["Ga", 0.0, 0.8333, 0.1731], ["Ga", 1.0, 0.3333, 0.1731], ["N", 0.0, 0.5, 0.1873], ["N", 0.1667, 0.8333, 0.1873], ["N", 0.0, 0.0, 0.1873], ["N", 0.1667, 0.3333, 0.1873], ["N", 0.3333, 0.6667, 0.1873], ["N", 0.3333, 0.1667, 0.1873], ["N", 0.5, 0.5, 0.1873], ["N", 0.6667, 0.8333, 0.1873], ["N", 0.5, 0.0, 0.1873], ["N", 0.6667, 0.3333, 0.1873], ["N", 0.8333, 0.6667, 0.1873], ["N", 0.8333, 0.1667, 0.1873], ["Ga", 0.0, 0.5, 0.2308], ["Ga", 0.1667, 0.8333, 0.2308], ["Ga", 0.0, 0.0, 0.2308], ["Ga", 0.1667, 0.3333, 0.2308], ["Ga", 0.3333, 0.6667, 0.2308], ["Ga", 0.3333, 0.1667, 0.2308], ["Ga", 0.5, 0.5, 0.2308], ["Ga", 0.6667, 0.8333, 0.2308], ["Ga", 0.5, 0.0, 0.2308], ["Ga", 0.6667, 0.3333, 0.2308], ["Ga", 0.8333, 0.6667, 0.2308], ["Ga", 0.8333, 0.1667, 0.2308], ["N", 0.1667, 0.6667, 0.245], ["N", 0.3333, 1.0, 0.245], ["N", 0.1667, 0.1667, 0.245], ["N", 0.3333, 0.5, 0.245], ["N", 0.5, 0.8333, 0.245], ["N", 0.5, 0.3333, 0.245], ["N", 0.6667, 0.6667, 0.245], ["N", 0.8333, 1.0, 0.245], ["N", 0.6667, 0.1667, 0.245], ["N", 0.8333, 0.5, 0.245], ["N", 0.0, 0.8333, 0.245], ["N", 1.0, 0.3333, 0.245], ["H", 0.3333, 1.0, 0.2676], ["H", 0.1667, 0.1667, 0.2676], ["H", 0.3333, 0.5, 0.2676], ["H", 0.5, 0.8333, 0.2676], ["H", 0.6667, 0.6667, 0.2676], ["H", 0.6667, 0.1667, 0.2676], ["H", 0.8333, 0.5, 0.2676], ["H", 0.0, 0.8333, 0.2676], ["H", 1.0, 0.3333, 0.2676], ["O", 0.5973, 0.944, 0.7245], ["O", 0.4958, 0.4993, 0.9569], ["O", 0.3141, 0.8409, 0.7837], ["Zr", 0.0045, 0.2115, 0.6872], ["O", 0.3552, 0.6874, 0.8996], ["O", 0.8019, 0.8622, 0.8343], ["O", 0.9344, 0.6608, 0.7232], ["O", 0.1906, 0.8266, 0.9573], ["O", 0.9909, 0.0255, 0.6658], ["O", 0.1334, 0.3033, 0.7743], ["Zr", 0.7779, 0.9598, 0.8704], ["Er", 0.4705, 0.3202, 0.6932], ["O", 0.105, 0.413, 0.7142], ["O", 0.1767, 0.9916, 0.7873], ["Zr", 0.8081, 0.5275, 0.813], ["O", 0.0779, 0.4054, 0.9017], ["Er", 0.7438, 0.6102, 0.7505], ["Er", 0.1384, 0.1199, 0.7539], ["O", 0.4707, 0.9919, 0.6633], ["O", 0.2918, 0.6008, 0.7749], ["O", 0.1731, 0.8168, 0.6662], ["O", 0.5074, 0.5019, 0.6669], ["Er", 0.9598, 0.2348, 0.8056], ["O", 0.7333, 0.3682, 0.8427], ["Zr", 0.6424, 0.0785, 0.6887], ["Zr", 0.3959, 0.842, 0.8681], ["O", 0.4081, 0.4776, 0.9024], ["O", 0.3624, 0.6487, 0.8381], ["O", 0.8224, 0.044, 0.9122], ["Zr", 0.4919, 0.6586, 0.9297], ["O", 0.992, 0.515, 0.9577], ["O", 0.9166, 0.7863, 0.774], ["Er", 0.7764, 0.9758, 0.7536], ["O", 0.2316, 0.845, 0.8977], ["O", 0.5893, 0.8201, 0.7788], ["Zr", 0.248, 0.4413, 0.7434], ["O", 0.4083, 0.1973, 0.8381], ["O", 0.8278, 0.6781, 0.9559], ["Zr", 0.6733, 0.2513, 0.7512], ["O", 0.8335, 0.6699, 0.6665], ["Er", 0.8171, 0.4934, 0.9338], ["O", 0.4871, 0.0222, 0.84], ["Zr", 0.2458, 0.1702, 0.8651], ["O", 0.4167, 0.2075, 0.8974], ["Zr", 0.5576, 0.1964, 0.868], ["O", 0.4972, 0.1425, 0.7764], ["Er", 0.9343, 0.8503, 0.6968], ["O", 0.1462, 0.9626, 0.7217], ["O", 0.9631, 0.0757, 0.7237], ["Zr", 0.8328, 0.8488, 0.9342], ["O", 0.3199, 0.1381, 0.6663], ["O", 0.7872, 0.1699, 0.773], ["Er", 0.6833, 0.1331, 0.9339], ["O", 0.2182, 0.7851, 0.8422], ["O", 0.5137, 0.0246, 0.8969], ["Zr", 0.9752, 0.895, 0.8117], ["O", 0.6529, 0.809, 0.9592], ["O", 0.8613, 0.1569, 0.8519], ["O", 0.0017, 0.5038, 0.6644], ["O", 0.0252, 0.6212, 0.7909], ["Er", 0.1703, 0.6508, 0.9297], ["Er", 0.3456, 0.0048, 0.9322], ["Er", 0.1051, 0.7874, 0.7555], ["O", 0.1151, 0.979, 0.8487], ["O", 0.3415, 0.1641, 0.9597], ["O", 0.3616, 0.6682, 0.6628], ["O", 0.7776, 0.2538, 0.7135], ["O", 0.6655, 0.7647, 0.9038], ["O", 0.6685, 0.5874, 0.8019], ["O", 0.1793, 0.1981, 0.9059], ["Er", 0.9129, 0.3731, 0.8708], ["O", 0.2026, 0.3272, 0.9593], ["Er", 0.1923, 0.624, 0.6891], ["O", 0.6716, 0.315, 0.9579], ["Er", 0.0191, 0.2148, 0.9316], ["O", 0.6625, 0.8871, 0.6644], ["O", 0.8332, 0.1732, 0.6634], ["Er", 0.5829, 0.7218, 0.8197], ["O", 0.5026, 0.0029, 0.9595], ["Zr", 0.4235, 0.7921, 0.7521], ["O", 0.9291, 0.7066, 0.8369], ["O", 0.1618, 0.3233, 0.6625], ["Er", 0.8246, 0.4822, 0.6897], ["Er", 0.2566, 0.4792, 0.8716], ["O", 0.5873, 0.864, 0.8564], ["O", 0.8592, 0.1971, 0.9616], ["Zr", 0.1932, 0.636, 0.8108], ["Zr", 0.0472, 0.7817, 0.8744], ["O", 0.7301, 0.297, 0.8999], ["O", 0.647, 0.3209, 0.6649], ["O", 0.2065, 0.2983, 0.8451], ["O", 0.6473, 0.4212, 0.7233], ["O", 0.2743, 0.8008, 0.7226], ["O", 0.7354, 0.7696, 0.7222], ["O", 0.308, 0.3046, 0.7294], ["O", 0.9806, 0.0104, 0.9581], ["O", 0.0587, 0.4501, 0.8326], ["Zr", 0.3053, 0.9795, 0.6927], ["Zr", 0.3514, 0.3174, 0.9332], ["O", 0.7673, 0.4304, 0.7736], ["O", 0.338, 0.6556, 0.9579], ["O", 0.3969, 0.6346, 0.7231], ["O", 0.9717, 0.5907, 0.8953], ["Zr", 0.368, 0.0332, 0.8063], ["Er", 0.5538, 0.6981, 0.688], ["O", 0.9499, 0.0426, 0.7887], ["O", 0.4935, 0.1253, 0.713], ["O", 0.9427, 0.8568, 0.8969]]}, "definitions": "The barrier for holes is the channel's valence edge less the insulator's, and that for electrons is the insulator's conduction edge less the channel's. By our own rule, the glass's valence edge passes over one filled level for every 20 anions, which in oxides usually puts it 0.2 to 0.7 eV under the highest, and with nitrogen can put it further. Its conduction edge passes over up to as many empty levels that are spread over fewer than ten atoms.", "notes_on_the_results": {"caveats": ["Half or more of this design's stacks partly crystallised, so its mean barriers aren't those of a wholly amorphous insulator."]}, "run_times": ["r²SCAN and HSE06 on the channel's crystal in our DFT code (4 atoms): 11 s on 16 vCPUs (Intel Xeon).", "melt, quench and vibrations of the glass with PET-MAD, 6 runs (99 atoms): 2,040 to 2,109 s each on 4 vCPUs (AMD EPYC).", "r²SCAN relaxation of the glass in our DFT code, 6 runs (99 atoms): 225 to 814 s each on 16 vCPUs (AMD EPYC, Intel Xeon).", "levels of the glass in our DFT code, once with HSE06 and twice with dielectric-dependent PBE0, 6 runs (99 atoms): 215 to 430 s each on 16 vCPUs (AMD EPYC, Intel Xeon).", "melt and quench of the insulator on the channel with PET-MAD, 10 runs (276 atoms): 1,455 to 6,956 s each on 16 vCPUs (AMD EPYC).", "r²SCAN relaxation of the stack in our DFT code, 10 runs (366 atoms): 337 to 1,085 s each on 16 vCPUs (AMD EPYC, Intel Xeon)."]}